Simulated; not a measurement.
{"formula": "Sc5AsTe5", "space_group": "C2/m", "property": "orbital make-up of the electronic states", "method": {"name": "r²SCAN+rVV10, with Löwdin's projections of the states", "program": "our DFT code", "known_error": "In our tests on 61 crystals, our DFT code and VASP agreed within 0.05 eV on a centre and 1 point on a share nine times in ten, but another choice of orbitals often changes a share by 10 to 60% of itself, and typically moves a centre by 0.1 eV, or by 0.3 for an early metal's d and 0.7 for a metal's p."}, "notes": ["Our DFT code projects the states on free atoms' orbitals, made orthogonal by Löwdin's method, and our own script averages over energy, so counts and shares are approximate.", "A shell's centre is the mean energy of the middle 80% of its filled states, over all its element's atoms, and its marks are the means around their 10% and 90% points. Its count includes its share of the bonds, so a formally empty shell has one too.", "Energies are from the Fermi level, and states are counted down to −17 eV. A shell may have gaps between its marks, so its centre is a mean and needn't be a level. Weight in a distant band can pull a mark far out, and the centre too.", "Densities of states are of both spins, and are converged to about 5%, except beside narrow peaks and in dips. Those at the Fermi level are averaged over about 0.1 eV, so beside a steep edge they take in its tail.", "The rest of the states lies in shells that aren't named, such as most elements' outer s, or in no orbital, as between the atoms. Most metals' empty p shells aren't projected on, so their neighbours' counts and shares take in part of that weight.", "The d shell of Sc is wide enough to take in part of the neighbours' states, so its weight in the filled states and at the Fermi level can be too high.", "These states are calculated without spin–orbit coupling, which would split Te 5p."], "structure": {"cell": {"a": 12.867, "b": 5.78, "c": 8.125, "beta": 108.64}, "sites": [["Sc", "2a", 0, 0, 0], ["Sc", "4i", 0.3434, 0, 0.1582], ["Sc", "4i", 0.3462, 0, 0.6857], ["As", "2b", 0, 0.5, 0], ["Te", "2d", 0, 0.5, 0.5], ["Te", "4i", 0.1644, 0, 0.8254], ["Te", "4i", 0.1709, 0, 0.3358]], "relaxed_in": "r²SCAN+rVV10", "starting_structure": "a calculated one from the Alexandria database"}, "values": {"filled_shells": {"Sc 3d": {"electrons_per_atom": 1.8, "centre_eV": -3.03, "lower_mark_eV": null, "upper_mark_eV": -0.3}, "As 4s": {"electrons_per_atom": 1.6, "centre_eV": -11.46, "lower_mark_eV": -11.7, "upper_mark_eV": -10.9}, "As 4p": {"electrons_per_atom": 4.1, "centre_eV": -3.41, "lower_mark_eV": -5.1, "upper_mark_eV": -2.4}, "Te 5s": {"electrons_per_atom": 1.7, "centre_eV": -12.08, "lower_mark_eV": -12.7, "upper_mark_eV": -11.0}, "Te 5p": {"electrons_per_atom": 4.7, "centre_eV": -3.7, "lower_mark_eV": -5.3, "upper_mark_eV": -2.0}}, "states_at_the_fermi_level_per_eV_per_atom": 0.43, "mean_states_per_eV_per_atom_in_ranges_from_the_fermi_level": {"−1.5 to 0 eV": 0.14, "−0.3 to 0 eV": 0.33, "0 to 0.3 eV": 0.48, "0 to 1.5 eV": 1.14}, "shares_at_the_fermi_level_percent": {"Sc 3d": 86, "Te 5p": 7, "As 4p": 1, "the rest": 6}, "states_at_the_fermi_level_per_eV_per_atom_of_its_element": {"Sc 3d": 0.82, "As 4s": 0.003, "As 4p": 0.046, "Te 5s": 0.002, "Te 5p": 0.063}}, "ground_state": {"method": "r²SCAN+rVV10", "program": "our DFT code", "energy_above_hull_meV_per_atom": 44, "magnetic_order": "none"}, "notes_on_the_results": {"notes": ["Part of Sc 3d lies far down, among the s bands, which pull its lower mark down to −7.6 eV, so that isn't given as a value.", "Within 1.5 eV of the Fermi level the density of states, per eV and atom and averaged over about 0.1 eV, is highest (2.65) at the upper end of that range. Within 1.5 eV of the Fermi level it is lowest (0.011) at −0.95 eV."]}, "run_times": {"this_property": ["Our DFT code, r²SCAN+rVV10 single point with density of states (11 atoms, 245 k-points, 1,521-point k-mesh for the density of states): 58 s on 16 vCPUs (AMD EPYC)."]}}